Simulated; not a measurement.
{"formula": "Cu2AuGaTe4", "space_group": "I-42m", "property": "surface energy and work function", "of": {"face": "(1 0 1)", "termination": "half a plane of Au, with Te at 0.64 Å beneath it as cut"}, "method": {"name": "r²SCAN+rVV10 on a slab", "program": "dft", "known_error": "In our r²SCAN tests, work functions were 0.2 eV too low on average and up to 0.7 (37 faces of 16 crystals), and five elements' mean surface energies within 21% of measurement; compounds' are untested."}, "notes": ["The surface stress is rough: in our test on one face of a metal, it went from 0.8 to 1.9 N/m with the mesh and the thickness.", "The cut leaves half of one plane on each side, and a face that ends in a whole plane can have very different values.", "The cut breaks 5.0 Au–Te (2.68 Å) and 5.0 Cu–Te (2.53 Å) bonds per nm², for the two new faces together.", "The slab is bare and stoichiometric. A learned potential (PET-OMat) chose its cut and starting positions, from which r²SCAN+rVV10 relaxed it. A reconstruction may have been missed, and no other thickness was tried.", "The values leave out spin–orbit coupling."], "caution": "Some of these results are doubtful; see the notes after them.", "structure": {"cell": {"a": 6.013, "c": 11.877}, "sites": [["Cu", "4d", 0, 0.5, 0.25], ["Au", "2a", 0, 0, 0], ["Ga", "2b", 0, 0, 0.5], ["Te", "8i", 0.2462, 0.2462, 0.3658]], "relaxed_in": "r²SCAN+rVV10", "starting_structure": "a calculated one from the Alexandria database", "slab": {"atoms": 48, "thickness_A": 16.1, "surface_cell": {"a": 6.01, "b": 13.31, "gamma": 90.0}}}, "values": {"surface_energy_J_per_m2": 0.52, "work_function_eV": 5.17, "tensile_surface_stress_averaged_over_directions_N_per_m": 0.8, "outer_atoms_move_out_from_slab_middle_A": {"Au": -0.96}}, "ground_state": {"method": "r²SCAN+rVV10", "program": "dft", "energy_above_hull_meV_per_atom": 46, "magnetic_order": "none"}, "notes_on_the_results": {"notes": ["Relaxing moves Au atoms by up to 1.1 Å, so the values are of a face that has rearranged, and may no longer end as it was cut.", "Another cut of this face gives 0.55 J/m², as the mean of its two sides."]}, "run_times": {"this_property": ["The learned potential PET-OMat, first guess at the structure, which DFT may not use (8 atoms): 9 s on 4 vCPUs (AMD EPYC).", "The learned potential PET-OMat, screening and relaxations of candidate slabs, 4 runs (at most 112 atoms): from 37 s (1 face) to 4.4 min (13 faces) on 16 vCPUs, summing to 6.8 min.", "r²SCAN+rVV10 relaxation in a fixed cell, 4 runs (cell with vacuum): from 49 s (24 atoms, 36 k-points, 6 steps) to 4.4 min (48 atoms, 18 k-points, 7 steps) on 16 vCPUs, summing to 11 min.", "r²SCAN+rVV10 single point, 8 runs: from 62 s (8 atoms, 891 k-points) to 3.3 min (40 atoms, 36 k-points, cell with vacuum) on 16 vCPUs (Intel Xeon), summing to 16 min.", "Together these used 9.1 vCPU-hours.", "These runs were for 4 cuts of its faces together."]}}